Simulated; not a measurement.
{"formula": "BaFe2AmO5", "space_group": "P4/mmm", "property": "phonon spectrum", "method": {"name": "harmonic phonons by finite displacements in r²SCAN+U", "program": "Our DFT code for the forces and phonopy 4.13 for the interpolation, with our own scripts for the force constants and sums", "known_error": "In our tests of r²SCAN, 11 of 136 crystals with a measured structure had an imaginary mode, and in 7 crystals whose lowest mode was at 20i to 73i cm⁻¹, VASP's lay within 9 cm⁻¹ of it."}, "notes": ["The force constants are from frozen waves at 6 distinct wavevectors, on a superlattice that is at least 7 Å across.", "Its magnetic state has less symmetry than its space group, as has any distortion that comes with it, which can split modes, and where it makes two kinds of one named point, the softer is listed.", "The electrons are smeared by 0.15 eV, which weakens any anomaly that comes from the Fermi surface.", "The zone's boundary is listed only where a wave doubles the cell.", "r²SCAN can invent an imaginary mode in a magnetic metal: in our test it gave a stable ferromagnet (hcp Co) a large one, in two programs.", "The k-points can move a metal's low modes far: in our tests a denser mesh raised one by half in one metal, and made a large imaginary one real in another.", "The dispersion's lines are in the reciprocal axes of the conventional cell, and run from Γ up to the wave that doubles the primitive cell. A point with * is interpolated, which is least sure for the lowest branches, and can make a real mode imaginary. On a superlattice under 10 Å across, a low mode with * can be off by half or more, as one was in our test of HfVGe. The moments make some equivalent directions unlike. Each line is only one of those, and its indices don't say which.", "A negative frequency is an imaginary one.", "The vibrations are calculated without spin–orbit coupling, which can shift them with such heavy atoms.", "We haven't tested the vibrations of any compound of Np, Pu, Am or Cm against measurement.", "The remaining notes are on the crystal's structure and ground state.", "Nearly all the compounds of Am from which the hull is built are copies of like elements' compounds, so a missing competing phase is likelier than usual.", "A partly filled 5f shell has several states in r²SCAN, and a calculation can end in one that is up to 0.1 eV per atom above the lowest, with another gap and another ranking of the magnetic orders. In our tests against measurement, r²SCAN bound trivalent americium too weakly, by about 0.8 eV for each Am atom, and tetravalent by 0.4. So it can make americium divalent where it really isn't.", "The ground state's moments on americium are the spins alone, without the orbital moments that spin–orbit coupling brings. In trivalent americium, the usual kind, the orbital moment cancels the spin, so americium may really have no moment.", "r²SCAN puts the filled 5f levels of americium too high and the empty ones too low, which can close a gap.", "r²SCAN+U can choose the wrong magnetic order, or give one to a crystal that really has none."], "caution": "Some of these results are doubtful; see the notes after them.", "values": {"has_imaginary_modes": null, "most_imaginary_frequency_cm-1": null, "most_imaginary_at": null, "highest_frequency_cm-1": null, "optical_frequencies_at_gamma_cm-1": null, "frequencies_at_zone_boundary_cm-1": null, "dispersion_cm-1": null, "density_of_states": null, "mean_frequency_cm-1": null, "zero_point_energy_meV_per_atom": null, "vibrational_entropy_J_per_K_mol_atoms": null, "isochoric_heat_capacity_J_per_K_mol_atoms": null}, "structure": {"cell": {"a": 3.965, "c": 7.608}, "sites": [["Ba", "1a", 0, 0, 0], ["Fe", "2h", 0.5, 0.5, 0.2657], ["Am", "1b", 0, 0, 0.5], ["O", "1c", 0.5, 0.5, 0], ["O", "4i", 0, 0.5, 0.3057]], "relaxed_in": "r²SCAN+U (U = 2.5 eV on Fe)", "starting_structure": "a calculated one, made by putting other elements into a structure from the Materials Project or the Crystallography Open Database, with its cell estimated from like compounds, by learned potentials and a fit to DFT's volumes"}, "ground_state": {"method": "r²SCAN+U", "program": "our DFT code", "energy_above_hull_meV_per_atom": 18, "magnetic_order": "antiferromagnetic"}, "notes_on_the_results": {"notes": ["The imaginary modes weren't calculated again with more k-points, although too few can make one where the bands are steep.", "There are imaginary modes at 3 of the 6 wavevectors that were calculated. The lowest calculated mode is 755i cm⁻¹ at M. It has 84% of its kinetic energy on O and 16% on Fe. O moves furthest. So the crystal, as calculated, would distort at 0 K. But the noise in the force constants is put at 0.14 eV/Å², far above the usual. With a Hubbard U that can mean that the slightest shifts rearrange the electrons, so that the forces aren't proportional to them. The size of that frequency then means little.", "The sums over the modes don't count as values, since they need every mode to be real. With every imaginary mode, which is 3.0% of all, taken as a real one of the same size, the sums over the zone give a mean frequency of 271 cm⁻¹, a zero-point energy of 50.4 meV per atom, and at 298 K an entropy of 24.7 and a heat capacity of 21.2 J/(K·mol of atoms).", "With a Hubbard U, so large an imaginary mode, beside unusually noisy force constants, probably means that the electrons' calculated state is itself unstable, or nearly so, to an order of charges or orbitals that its cell or symmetry leaves out. It then doesn't show that the real crystal distorts. So none of its frequencies counts as a value.", "It's calculated as a metal, without LO–TO splitting, so if the real crystal has a gap, the top of each band of modes may be too low.", "The forces are those of its calculated antiferromagnetic order at 0 K.", "The remaining notes are on the crystal's structure and ground state.", "The crystal lies 18 meV per atom above another structure of this formula, one built by analogy with a form of BaNdFe₂O₅, in space group Pmma.", "The lowest calculated mixture of competing phases rests on the fitted energy of Fe, with which that metal's compounds are usually off by 0.1 eV for each of its atoms, and seldom by over 0.3. Alloys and other metal-rich compounds of Fe are left out in r²SCAN+U, and one of them might lower the mixture.", "In its magnetic order, a distortion strains the crystal by up to 0.2%, which is averaged out in the structure that is given.", "The crystal comes out as a metal with its U, which suits insulators: a U favours moments, and an order of charges or orbitals that would open a gap can be missed.", "Spin–orbit coupling takes the ground state's density of states at the Fermi level from 0.06 to 0.10 per eV per atom."]}, "run_times": {"this_property": ["Our DFT code, r²SCAN+U single point, 45 runs (spin-polarised): from 1.8 min (18 atoms, 256 k-points) to 22 min (36 atoms, 128 k-points) on 16 vCPUs, summing to 6.6 h.", "phonopy, phonon spectrum and thermal properties from given force constants (9 atoms): 1 s on 4 vCPUs (AMD EPYC).", "phonopy, phonon density of states from given force constants (9 atoms): 1 s on 4 vCPUs (AMD EPYC).", "phonopy, phonon dispersion from given force constants (9 atoms): 1 s on 4 vCPUs (AMD EPYC).", "Together these used 106 vCPU-hours."]}}